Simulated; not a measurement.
{"formula": "ReGaSi", "space_group": "P4/nmm", "property": "band gap", "method": {"name": "HSE06, without phonons or spin–orbit coupling, but for the values that name the coupling", "program": "dft"}, "notes": ["HSE06's band edges were sought on its k-mesh, at points where the ground state's bands lie at or near their edges, and where its own levels pointed to a narrower gap. So a place that symmetry doesn't fix is usually taken from those bands, and is only rough.", "The change that spin–orbit coupling makes to the gap is from HSE06 made self-consistent with it.", "In our tests on 16 gaps under 4 eV, HSE06 with the coupling was 0.2 eV narrower than measured on average, and it can be 1 eV narrower in an ionic crystal.", "Coordinates of k are in the reciprocal axes of the conventional cell."], "structure": {"origin_choice": 2, "cell": {"a": 3.189, "c": 8.026}, "sites": [["Re", "2c", 0.25, 0.25, 0.2299], ["Ga", "2c", 0.25, 0.25, 0.5858], ["Si", "2c", 0.25, 0.25, 0.9151]], "relaxed_in": "r²SCAN", "starting_structure": "a calculated one from the Materials Cloud three-dimensional crystals database, as copied in the data set Massive Atomic Diversity"}, "values": {"band_gap_eV": 0.71, "gap_type": "indirect", "valence_top_at": "Γ", "conduction_bottom_at": "near k = (0.21, 0, 0)", "least_direct_gap_eV": 1.29, "least_direct_gap_at": "Γ", "band_gap_with_spin_orbit_eV": 0.62, "least_direct_gap_with_spin_orbit_eV": 0.88}, "ground_state": {"method": "r²SCAN", "program": "dft", "energy_above_hull_meV_per_atom": 0, "band_gap_eV": 0.33, "band_gap_with_spin_orbit_eV": 0.27, "magnetic_order": "none"}, "notes_on_the_results": {"on_the_method": {"known_error": "In our tests on 27 semiconductors to which it gave under 1 eV, HSE06 missed the measured gap by 0.2 eV on average."}}, "run_times": {"this_property": ["HSE06 single point with band energies, 2 runs (6 atoms): 7 s (50 k-points, bands at 1 k-point) and 11 s (216 k-points, bands at 5 k-points) on 16 vCPUs (AMD EPYC).", "HSE06+SOC single point with band energies (6 atoms, 50 k-points, bands at 1 k-point): 30 s on 16 vCPUs (AMD EPYC).", "Together these used 13 vCPU-minutes."]}}